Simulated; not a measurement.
{"formula": "Sc2V3Ge4", "space_group": "Pnma", "property": "Bader charges", "method": {"name": "r²SCAN, with Bader's analysis of the density", "program": "our DFT code", "known_error": "In our tests on over 100 crystals, our DFT code's and VASP's mean charges of an element differed by 0.01 e in the median, and by about 0.3 e at most, in perchlorates, where our DFT code's match a calculation with all the electrons."}, "notes": ["Sites are numbered by element in the order of the structure's list, and are given only where an element's atoms differ by 0.05 e or more.", "A Bader charge is not an oxidation state: in a salt it's usually smaller, and in an alloy it also counts how the atoms share the space.", "Our own script averages the atoms' charges, and gives any maximum of the density on a bond between two like atoms of a non-metal or metalloid to those atoms.", "Electrons between the atoms, as in an electride, count as an atom's unless the density has a maximum there.", "The remaining notes are on the crystal's structure and ground state.", "r²SCAN can give a metal moments that are too large, or that the real one lacks, and can choose the wrong order."], "caution": "The crystal's structure or ground state is in some doubt; see the notes after the results.", "structure": {"cell": {"a": 6.629, "b": 12.81, "c": 6.802}, "sites": [["Sc", "8d", 0.0073, 0.094, 0.1754], ["V", "4c", 0.1648, 0.25, 0.5128], ["V", "8d", 0.1585, 0.6264, 0.3331], ["Ge", "4c", 0.0378, 0.25, 0.8783], ["Ge", "4c", 0.3091, 0.25, 0.1435], ["Ge", "8d", 0.1776, 0.0421, 0.5419]], "relaxed_in": "r²SCAN", "starting_structure": "a calculated one from the Materials Project"}, "values": {"mean_charges_e": {"Sc": 1.5, "V": 0.84, "Ge": -1.38}, "charges_of_unlike_sites_e": {"Ge1": -1.3, "Ge2": -1.36, "Ge3": -1.44}, "mean_basin_volumes_Å3": {"Sc": 11.1, "V": 11.7, "Ge": 21.7}}, "ground_state": {"method": "r²SCAN", "program": "our DFT code", "energy_above_hull_meV_per_atom": 0, "magnetic_order": "antiferromagnetic"}, "notes_on_the_results": {"notes": ["The remaining notes are on the crystal's structure and ground state.", "In its magnetic order, a distortion shifts atoms by up to 0.01 Å, which is averaged out in the structure that is given."]}, "run_times": {"this_property": ["Our DFT code, r²SCAN single point with Bader charges (72 atoms, 90 k-points, spin-polarised): 14 min on 32 vCPUs (AMD EPYC)."]}}